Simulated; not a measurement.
{"formula": "YSc3Al8", "space_group": "P3m1", "property": "orbital make-up of the electronic states", "method": {"name": "r²SCAN, with Löwdin's projections of the states", "program": "our DFT code", "known_error": "In our tests on 61 crystals, our DFT code and VASP agreed within 0.05 eV on a centre and 1 point on a share nine times in ten, but another choice of orbitals often changes a share by 10 to 60% of itself, and typically moves a centre by 0.1 eV, or by 0.3 for an early metal's d and 0.7 for a metal's p."}, "notes": ["Our DFT code projects the states on free atoms' orbitals, made orthogonal by Löwdin's method, and our own script averages over energy, so counts and shares are approximate.", "A shell's centre is the mean energy of the middle 80% of its filled states, over all its element's atoms, and its marks are the means around their 10% and 90% points. Its count includes its share of the bonds, so a formally empty shell has one too.", "Energies are from the Fermi level, and states are counted down to −17 eV. A shell may have gaps between its marks, so its centre is a mean and needn't be a level. Weight in a distant band can pull a mark far out, and the centre too.", "Densities of states are of both spins, and are converged to about 5%, except beside narrow peaks and in dips. Those at the Fermi level are averaged over about 0.1 eV, so beside a steep edge they take in its tail.", "The rest of the states lies in shells that aren't named, such as most elements' outer s, or in no orbital, as between the atoms. Most metals' empty p shells aren't projected on, so their neighbours' counts and shares take in part of that weight.", "The d shells of Y and Sc are wide enough to take in part of the neighbours' states, so their weight in the filled states and at the Fermi level can be too high."], "caution": "The crystal's structure or ground state is in some doubt; see the notes after the results.", "structure": {"cell": {"a": 5.379, "c": 8.882}, "sites": [["Y", "1a", 0, 0, 0], ["Sc", "1a", 0, 0, 0.3682], ["Sc", "1b", "1/3", "2/3", 0.5], ["Sc", "1b", "1/3", "2/3", 0.8615], ["Al", "1c", "2/3", "1/3", 0.435], ["Al", "1c", "2/3", "1/3", 0.9324], ["Al", "3d", 0.4961, 0.5039, 0.1884], ["Al", "3d", 0.8372, 0.1628, 0.6799]], "relaxed_in": "r²SCAN", "starting_structure": "a calculated one from the Alexandria database"}, "values": {"filled_shells": {"Y 4d": {"electrons_per_atom": 2.3, "centre_eV": -1.95, "lower_mark_eV": -5.6, "upper_mark_eV": -0.2}, "Sc 3d": {"electrons_per_atom": 1.9, "centre_eV": -1.39, "lower_mark_eV": -4.5, "upper_mark_eV": -0.2}, "Al 3p": {"electrons_per_atom": 2.3, "centre_eV": -3.32, "lower_mark_eV": -7.3, "upper_mark_eV": -0.7}}, "states_at_the_fermi_level_per_eV_per_atom": 0.56, "mean_states_per_eV_per_atom_in_ranges_from_the_fermi_level": {"−1.5 to 0 eV": 0.54, "−0.3 to 0 eV": 0.64, "0 to 0.3 eV": 0.44, "0 to 1.5 eV": 0.53}, "shares_at_the_fermi_level_percent": {"Sc 3d": 47, "Al 3p": 29, "Y 4d": 13, "the rest": 11}, "states_at_the_fermi_level_per_eV_per_atom_of_its_element": {"Y 4d": 0.87, "Sc 3d": 1.05, "Al 3p": 0.24}}, "ground_state": {"method": "r²SCAN", "program": "our DFT code", "energy_above_hull_meV_per_atom": 16, "magnetic_order": "none"}, "notes_on_the_results": {"notes": ["Within 1.5 eV of the Fermi level the density of states, per eV and atom and averaged over about 0.1 eV, is highest (0.82) at +1.30 eV. Within 1.5 eV of the Fermi level it is lowest (0.34) at +0.75 eV.", "The remaining notes are on the crystal's structure and ground state.", "Another structure of this formula, one from Alexandria in space group R3m, lies 9 meV per atom below the crystal."]}, "run_times": {"this_property": ["Our DFT code, r²SCAN single point with density of states (12 atoms, 256 k-points, 1,568-point k-mesh for the density of states): 24 s on 16 vCPUs (AMD EPYC)."]}}